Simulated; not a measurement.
{"formula": "Cs2PaOBr5", "space_group": "I4mm", "property": "orbital make-up of the electronic states", "method": {"name": "r²SCAN+rVV10, with Löwdin's projections of the states", "program": "our DFT code", "known_error": "In our tests on 61 crystals, our DFT code and VASP agreed within 0.05 eV on a centre and 1 point on a share nine times in ten, but another choice of orbitals often changes a share by 10 to 60% of itself, and typically moves a centre by 0.1 eV, or by 0.3 for an early metal's d and 0.7 for a metal's p."}, "notes": ["Our DFT code projects the states on free atoms' orbitals, made orthogonal by Löwdin's method, and our own script averages over energy, so counts and shares are approximate.", "A shell's centre is the mean energy of the middle 80% of its filled states, over all its element's atoms, and its marks are the means around their 10% and 90% points. Its count includes its share of the bonds, so a formally empty shell has one too.", "What a shell has below the lowest energy that is counted, as in the 2s bands of N, O and F, is left out, so its count can be short.", "Energies are from the valence-band top, and states are counted down to −12 eV, or −17 for Cs 5p. A shell may have gaps between its marks, so its centre is a mean and needn't be a level. Weight in a distant band can pull a mark far out, and the centre too.", "In reality the 5f states of Pa are much changed by spin–orbit coupling and by correlation, which are left out, so their figures are only a rough guide.", "The shares of the highest filled and the lowest empty state are means over any states that are degenerate with them. Those within 0.3 eV can differ, since a flatter band nearby can outweigh that state.", "The rest of the states lies in shells that aren't named, such as most elements' outer s, or in no orbital, as between the atoms. Most metals' empty p shells aren't projected on, so their neighbours' counts and shares take in part of that weight.", "The empty d shell of Cs isn't projected on, so the other atoms' shares take in part of that weight.", "The d shell of Pa is wide enough to take in part of the neighbours' states, so its weight in the filled states can be too high.", "These states are calculated without spin–orbit coupling, which would split Br 4p and Cs 5p.", "The remaining notes are on the crystal's structure and ground state.", "Few compounds of Pa have been made, so a missing competing phase is likelier than usual.", "Where empty 5f levels set the gap, that in r²SCAN+rVV10 can be far narrower than a hybrid functional's, and we haven't tested it against measurement.", "With spin–orbit coupling a gap in r²SCAN+rVV10 is usually too narrow, so it needn't be nearer the real one than the gap without."], "values": {"filled_shells": {"Cs 5p": {"electrons_per_atom": 6.0, "centre_eV": -6.51, "lower_mark_eV": -6.6, "upper_mark_eV": -6.5}, "Pa 6d": {"electrons_per_atom": 1.9, "centre_eV": -2.22, "lower_mark_eV": -2.7, "upper_mark_eV": -1.3}, "Pa 5f": {"electrons_per_atom": 1.6, "centre_eV": -1.14, "lower_mark_eV": -2.5, "upper_mark_eV": -0.3}, "O 2p": {"electrons_per_atom": 4.3, "centre_eV": -2.14, "lower_mark_eV": -2.6, "upper_mark_eV": -0.6}, "Br 4p": {"electrons_per_atom": 5.4, "centre_eV": -1.1, "lower_mark_eV": -2.3, "upper_mark_eV": -0.3}}, "shares_within_0.3_eV_of_the_valence_band_top_percent": {"Br 4p": 89, "O 2p": 5, "Pa 5f": 4, "the rest": 2}, "shares_within_0.3_eV_of_the_conduction_band_bottom_percent": {"Pa 5f": 94, "Br 4p": 5, "the rest": 1}, "shares_of_the_highest_filled_state_percent": {"Br 4p": 95, "O 2p": 3, "Pa 5f": 2, "the rest": 1}, "shares_of_the_lowest_empty_state_percent": {"Pa 5f": 99, "the rest": 1}}, "structure": {"cell": {"a": 7.815, "c": 10.512}, "sites": [["Cs", "4b", 0, 0.5, 0], ["Pa", "2a", 0, 0, 0.236], ["O", "2a", 0, 0, 0.062], ["Br", "2a", 0, 0, 0.5002], ["Br", "8c", 0.2547, 0.2547, 0.2512]], "relaxed_in": "r²SCAN+rVV10", "starting_structure": "a calculated one from the Alexandria database"}, "ground_state": {"method": "r²SCAN+rVV10", "program": "our DFT code", "energy_above_hull_meV_per_atom": 27, "magnetic_order": "none"}, "notes_on_the_results": {"notes": ["The highest energy at which Cs 5p holds most of the states is −6.43 eV, and the next band begins 3.55 eV above that."]}, "run_times": {"this_property": ["Our DFT code, r²SCAN+rVV10 single point with density of states (9 atoms, 5×5×5 k-mesh, 10×10×10 k-mesh for the density of states): 18 s on 16 vCPUs (AMD EPYC)."]}}